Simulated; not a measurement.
{"formula": "Sr3Al4", "space_group": "Cmcm", "property": "electric field gradients and quadrupole couplings", "method": {"name": "r²SCAN", "program": "dft", "known_error": "In our tests on 74 crystals, 83 quadrupole couplings of various elements lay typically 10% from the measured ones, and within 25% four times in five, though small ones can be far off."}, "notes": ["The gradients are for atoms at rest. Vzz is the tensor's principal value of largest size. A coupling is the size of eQVzz/h, for the isotope's tabulated quadrupole moment Q (Stone, IAEA, INDC(NDS)-0833, 2021). A site's number counts its element's sites in the structure's order."], "caution": "Some of these results are doubtful; see the notes after them.", "structure": {"cell": {"a": 4.556, "b": 12.024, "c": 14.92}, "sites": [["Sr", "4c", 0, 0.0223, 0.25], ["Sr", "8f", 0, 0.2746, 0.6018], ["Al", "4a", 0, 0, 0], ["Al", "4c", 0, 0.3207, 0.25], ["Al", "8f", 0, 0.4355, 0.0883]], "relaxed_in": "r²SCAN", "starting_structure": "a calculated one from the Alexandria database"}, "values": {"sites": {"Sr1": {"Vzz_1e21_V_per_m2": 1.06, "asymmetry": 0.1, "isotope": "87Sr", "quadrupole_coupling_size_MHz": 7.83, "highest_NQR_line_MHz": 1.3}, "Sr2": {"Vzz_1e21_V_per_m2": -3.21, "asymmetry": 0.91, "isotope": "87Sr", "quadrupole_coupling_size_MHz": 23.6, "highest_NQR_line_MHz": 3.66}, "Al1": {"Vzz_1e21_V_per_m2": 1.13, "asymmetry": 0.32, "Vzz_axis": "at 88° to its shortest bond (to Al)", "isotope": "27Al", "quadrupole_coupling_size_MHz": 3.99, "highest_NQR_line_MHz": 1.18}, "Al2": {"Vzz_1e21_V_per_m2": 0.42, "asymmetry": 0.13, "Vzz_axis": "along c", "isotope": "27Al", "quadrupole_coupling_size_MHz": 1.5, "highest_NQR_line_MHz": 0.447}, "Al3": {"Vzz_1e21_V_per_m2": -1.31, "asymmetry": 0.29, "Vzz_axis": "at 89° to its shortest bond (to Al)", "isotope": "27Al", "quadrupole_coupling_size_MHz": 4.64, "highest_NQR_line_MHz": 1.37}}}, "ground_state": {"method": "r²SCAN", "program": "dft", "energy_above_hull_meV_per_atom": 87, "magnetic_order": "none"}, "notes_on_the_results": {"notes": ["At Al2, a coarser mesh of k-points changes the gradient by 7%.", "By Löwdin's projections, Al1's p orbital along the axis of Vzz holds 0.84 electrons, and the two across it 0.77 each on average; Al2's p orbital along the axis of Vzz holds 0.70 electrons, and the two across it 0.82 each on average; Al3's p orbital along the axis of Vzz holds 0.91 electrons, and the two across it 0.69 each on average. These counts move charge from anions to cations, so they compare only between sites with like neighbours, and to about 0.03 electron. In our tests such counts followed large changes of a gradient, but not always those of about 10%.", "At Sr1 and Sr2, a coarser mesh of k-points may change the gradient by up to a quarter, or by 0.04 × 10²¹ V/m² where it is small.", "Where the asymmetry is near 1, Vzz's sign and axis say little.", "The remaining notes are on the crystal's structure and ground state.", "Another structure of this formula, one from Alexandria in space group Immm, lies 39 meV per atom below the crystal."]}, "run_times": {"this_property": ["r²SCAN single point with electric field gradients, 2 runs (14 atoms): 11 s (288 k-points) and 16 s (480 k-points) on 16 vCPUs (Intel Xeon).", "r²SCAN single point (14 atoms, 288 k-points): 24 s on 16 vCPUs (Intel Xeon).", "Together these used 14 vCPU-minutes."]}}